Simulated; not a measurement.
{"formula": "Y3N2", "space_group": "R-3m", "property": "one free layer's structure and bands, and the energy to peel it off the crystal", "method": {"name": "r²SCAN+rVV10", "program": "dft", "known_error": "Layers with moments or a Hubbard U are all but untested against measurement, and in our tests of r²SCAN+rVV10 on others its exfoliation energies lay within the wide scatter of measurements for three crystals and 35% under the one measurement for a fourth, and of gapless layers only graphene has been compared, whose work function it put 0.3 eV too low."}, "notes": ["The layer's values leave out spin–orbit coupling.", "r²SCAN can give a metal moments that the real one lacks, so the layer's may be false, and so may the bands that it has with them.", "The layer was relaxed with about 14 Å of vacuum between its images, keeping its symmetry, and wasn't tested for distortions or unstable vibrations. Its cell is converged to about 0.3% by its stress, with any steps made between relaxations in fixed cells.", "The space group and the ground state are the bulk crystal's, as are the sizes of the errors in the later notes, though their warnings about the method hold for the layer too.", "The remaining notes are on the crystal's structure and ground state.", "r²SCAN+rVV10 can give a metal moments that are too large, or that the real one lacks, and can choose the wrong order."], "caution": "Some of these results are doubtful; see the notes after them.", "structure": {"free_layer": {"layer_group_in_its_standard_setting": "p-3m1", "cell": {"a": 3.474, "b": 3.474, "gamma": 120.0}, "columns": ["element", "x", "y", "height_Å", "moment_within_its_sphere_μB"], "atoms": [["Y", 0.3333, 0.6667, -2.708, 0.17], ["Y", 0.0, 0.0, 0.0, 0.0], ["Y", 0.6667, 0.3333, 2.708, -0.17], ["N", 0.6667, 0.3333, -1.458, 0.0], ["N", 0.3333, 0.6667, 1.458, 0.0]], "relaxed_in": "r²SCAN+rVV10"}, "bulk_crystal": {"cell": {"a": 3.484, "c": 26.173}, "sites": [["Y", "3a", 0, 0, 0], ["Y", "6c", 0, 0, 0.2294], ["N", "6c", 0, 0, 0.3887]], "relaxed_in": "r²SCAN+rVV10", "starting_structure": "a calculated one from the Alexandria database"}}, "values": {"exfoliation_energy_meV_per_Å2": 145.7, "exfoliation_energy_meV_per_atom": 306, "layer_band_gap_eV": 0.0, "layer_states_at_fermi_level_per_eV_per_atom": 0.35, "layer_work_function_eV": 3.6, "layer_magnetic_order": "antiferromagnetic", "layer_thickness_between_outermost_nuclei_Å": 5.42, "layer_strain_when_freed_percent": -0.3, "layer_spacing_in_the_crystal_Å": 8.72, "shortest_contact_between_layers_Å": 3.85}, "ground_state": {"method": "r²SCAN+rVV10", "program": "dft", "energy_above_hull_meV_per_atom": 32, "magnetic_order": "ferrimagnetic", "kind_of_order_is_decided_in_this_method": false}, "notes_on_the_results": {"notes": ["The free layer keeps the order of spins that it has within the crystal, though the crystal as a whole is ferrimagnetic, and no other was tried.", "The shortest contact between the crystal's layers is Y–Y, which may be partly a chemical bond, unlike those in the van der Waals crystals of our tests.", "The remaining notes are on the crystal's structure and ground state.", "The magnetic order is undecided, since the lowest states are too close to rank with confidence."]}, "run_times": {"this_property": ["r²SCAN+rVV10 single point, 5 runs (5 atoms, 2,048 k-points, spin-polarised): 17 s to 1.7 min each on 16 vCPUs (AMD EPYC), summing to 3.7 min.", "r²SCAN+rVV10 single point, 2 runs (5 atoms, 256 k-points, spin-polarised, cell with vacuum): 17 to 18 s each on 4 vCPUs (AMD EPYC).", "r²SCAN+rVV10 relaxation in a fixed cell, 3 runs (5 atoms, 256 k-points, spin-polarised, cell with vacuum): from 8 s (3 steps) to 11 s (4 steps) on 16 vCPUs (AMD EPYC), summing to 29 s.", "r²SCAN+rVV10 single point with band energies (5 atoms, 256 k-points, bands at 168 k-points, spin-polarised, cell with vacuum): 19 s on 16 vCPUs (AMD EPYC).", "Together these used 75 vCPU-minutes."]}}